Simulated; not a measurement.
{"formula": "AuGeAs", "space_group": "C2", "property": "Seebeck coefficient against doping and temperature", "of": {"carriers": "electrons"}, "method": {"name": "Boltzmann equation at a constant relaxation time, on r²SCAN's bands with spin–orbit coupling", "program": "The DFT code and BoltzTraP2 26.3.1", "known_error": "In our tests on 18 doped crystals with gaps under 1 eV in r²SCAN, it missed 76 measured coefficients by 24 μV/K in the median, and nine in ten by under 100."}, "notes": ["BoltzTraP2 interpolated the bands from 611 k-points that symmetry leaves distinct, and misses further points near the edges by about 3 meV.", "Each mass is that of one parabolic band with as many electrons and the same conductivity or Seebeck coefficient. Those are of the electrons alone, and count the undoped crystal's own among them.", "The values without an axis are for grains of all orientations side by side. In so low a symmetry the axes are the conductivity's principal ones, which are found anew at each doping and temperature.", "While one sign of carrier conducts, the coefficient depends on how the relaxation time changes with energy, and not on its length. The second set of values has scattering in proportion to the density of states, which in doped crystals missed measurements by more, nearly always falling short, and sometimes had the wrong sign.", "Doping only moves the Fermi level in the static crystal's bands, which is crude at 10²¹ per cm³. Phonon drag and polarons are left out, and whether the crystal can be so doped or so heated isn't calculated."], "caution": "Some of these results are doubtful; see the notes after them.", "values": {"net_doping_per_cm3": [1e+18, 1e+19, 1e+20, 1e+21], "seebeck_coefficient_microvolt_per_K": {"300 K": [-368, -199, -102, -48], "600 K": [-98, -306, -192, -86], "900 K": [-1, -98, -242, -116]}, "seebeck_coefficient_with_scattering_by_density_of_states_microvolt_per_K": {"300 K": [-272, -97, -9, -19], "600 K": [-122, -184, -58, -30], "900 K": [-15, -65, -105, -46]}, "seebeck_coefficient_by_axis_microvolt_per_K": {"best conducting": {"300 K": [-364, -192, -94, -51], "600 K": [27, -311, -201, -91], "900 K": [77, -24, -244, -122]}, "second": {"300 K": [-370, -203, -109, -39], "600 K": [-231, -293, -177, -74], "900 K": [-85, -167, -231, -104]}, "third": {"300 K": [-381, -210, -108, -58], "600 K": [-282, -338, -211, -96], "900 K": [-150, -219, -267, -124]}}, "conductivity_over_relaxation_time_1e18_per_ohm_m_s": {"300 K": [0.19, 1.7, 12, 73], "600 K": [0.56, 1.3, 10, 69], "900 K": [2.7, 2.9, 9.1, 65]}, "conductivity_over_relaxation_time_by_axis_1e18_per_ohm_m_s": {"best conducting": {"300 K": [0.27, 2.5, 17, 100], "600 K": [0.89, 1.8, 14, 100], "900 K": [4.6, 4.5, 12, 95]}, "second": {"300 K": [0.22, 2.0, 16, 79], "600 K": [0.61, 1.7, 13, 75], "900 K": [2.7, 3.1, 11, 70]}, "third": {"300 K": [0.061, 0.58, 4.6, 35], "600 K": [0.17, 0.5, 4.1, 34], "900 K": [0.87, 1.0, 3.9, 32]}}, "undoped_seebeck_coefficient_microvolt_per_K": {"300 K": -97, "600 K": -15, "900 K": 11}, "undoped_seebeck_coefficient_with_scattering_by_density_of_states_microvolt_per_K": {"300 K": -278, "600 K": -75, "900 K": -9}, "undoped_seebeck_coefficient_by_axis_microvolt_per_K": {"best conducting": {"300 K": 129, "600 K": 114, "900 K": 88}, "second": {"300 K": -359, "600 K": -170, "900 K": -75}, "third": {"300 K": -417, "600 K": -236, "900 K": -140}}, "undoped_conductivity_over_relaxation_time_1e18_per_ohm_m_s": {"300 K": 0.012, "600 K": 0.54, "900 K": 2.7}, "undoped_conductivity_over_relaxation_time_by_axis_1e18_per_ohm_m_s": {"best conducting": {"300 K": 0.02, "600 K": 0.92, "900 K": 4.7}, "second": {"300 K": 0.013, "600 K": 0.55, "900 K": 2.7}, "third": {"300 K": 0.003, "600 K": 0.15, "900 K": 0.85}}, "undoped_carriers_of_each_sign_per_cm3": {"300 K": 3.8e+16, "600 K": 2.2e+18, "900 K": 1.4e+19}, "fermi_level_above_the_conduction_band_bottom_eV": {"300 K": [-0.04, 0.03, 0.14, 0.32], "600 K": [-0.11, -0.04, 0.1, 0.31], "900 K": [-0.13, -0.1, 0.04, 0.29]}, "conductivity_mass_in_electron_masses": {"300 K": [0.15, 0.17, 0.23, 0.39], "600 K": [0.22, 0.23, 0.27, 0.41], "900 K": [0.3, 0.3, 0.32, 0.43]}, "seebeck_mass_in_electron_masses": {"300 K": [0.38, 0.44, 0.8, 1.6], "600 K": [0.72, 0.75, 0.97, 1.5], "900 K": [1.0, 1.0, 1.1, 1.4]}, "highest_power_factor_over_relaxation_time_1e10_W_per_m_K2_s": {"300 K": 18, "600 K": 54, "900 K": 91}, "doping_at_that_power_factor_per_cm3": {"300 K": 7e+20, "600 K": 6e+20, "900 K": 7e+20}, "seebeck_coefficient_at_that_power_factor_microvolt_per_K": {"300 K": -57, "600 K": -108, "900 K": -136}, "with_a_coefficient_of_at_least_100_microvolt_per_K": {"highest_power_factor_over_relaxation_time_1e10_W_per_m_K2_s": {"300 K": 13}, "doping_at_that_power_factor_per_cm3": {"300 K": 1e+20}, "seebeck_coefficient_at_that_power_factor_microvolt_per_K": {"300 K": -100}}, "gap_of_these_bands_eV": 0.27}, "structure": {"cell": {"a": 7.51, "b": 6.267, "c": 6.338, "beta": 118.85}, "sites": [["Au", "4c", 0.2486, 0, 0.2468], ["Ge", "4c", 0.1858, 0.3693, 0.0791], ["As", "4c", 0.1853, 0.1255, 0.5851]], "relaxed_in": "r²SCAN", "starting_structure": "a calculated one from the Materials Project"}, "ground_state": {"method": "r²SCAN", "program": "dft", "energy_above_hull_meV_per_atom": 36, "magnetic_order": "none"}, "notes_on_the_results": {"notes": ["The undoped crystal's own electrons and holes change the coefficient by 10 μV/K or more up to 10¹⁹ per cm³ at 600 K and up to 10²⁰ at 900 K, and the second set's often at heavier doping and lower temperature too. Those values hang on the gap, and on giving electrons and holes the same relaxation time. r²SCAN usually makes a gap too narrow. HSE06 gives these bands a gap of 0.46 eV.", "The bands have a gap of 0.27 eV, against a gap of 0.26 eV without spin–orbit coupling.", "Within 0.3 eV of their bottom, the conduction bands have minima at a point near k = (0.35, 0.44, −0.53) (4 valleys, in one spin–orbit branch), at a point near k = (0.32, 0.44, −0.53) (4 valleys, in one spin–orbit branch, 0.08 eV higher), at a point near k = (0.17, 0, 0.1) (2 valleys, in one spin–orbit branch, 0.19 eV higher), at a point near k = (0.17, 0, 0.1) (2 valleys, in one spin–orbit branch, 0.23 eV higher) and further off at other points. Here k is in the reciprocal axes of the conventional cell. Valleys with a barrier of under 15 meV between them count as one. Where the coupling parts the spins, a valley that is named for a point may lie beside it.", "The undoped values hang on the gap, and the coefficient above all on the assumption that electrons and holes have the same relaxation time. At 900 K the two sets disagree even in its sign, so the bands alone don't settle it. At 300 K they hold only for a perfect crystal, since a real one's defects can outnumber so few carriers.", "The highest power factor is sought among the dopings of 10¹⁷ to 10²¹ per cm³ that give the coefficient the carriers' own sign, and leave the Fermi level within 0.5 eV of the gap. At 300 K its coefficient is under 100 μV/K in size, so the carriers' own conduction of heat would leave a poor thermoelectric.", "The remaining notes are on the crystal's structure and ground state.", "The crystal lies 36 meV per atom above another structure of this formula, one from our own calculations in space group Cc.", "In r²SCAN, a gap as narrow as this crystal's is often half the real one, or less."]}, "run_times": {"this_property": ["r²SCAN+SOC single point with band energies, 3 runs (6 atoms, 144 k-points): from 22 s (bands at 88 k-points) to 44 s (bands at 296 k-points) on 16 vCPUs (AMD EPYC), summing to 97 s.", "BoltzTraP2, band interpolation and Boltzmann transport (6 atoms, 8 bands, 611 irreducible k-points): 11 s on 4 vCPUs (AMD EPYC).", "BoltzTraP2, band interpolation and search for valleys (6 atoms, 8 bands, 611 irreducible k-points): 7 s on 4 vCPUs (AMD EPYC).", "Together these used 27 vCPU-minutes."]}}